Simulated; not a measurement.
{"formula": "La2AuGa", "space_group": "Amm2", "property": "relaxed structure and formation energy", "method": {"name": "r²SCAN", "program": "our DFT code", "known_error": "On alloys and other crystals with few anions or none in our tests, it missed measured formation enthalpies by 0.05 eV per atom and volumes by 1.5% on average. Its competing phases and elements may have used any of our builds. Put on one zero, their energies agreed within 0.13 meV per atom in nine of ten, but about one magnetic run in fifty ended in another state."}, "notes": ["A learned potential took the relaxation's first steps, and DFT finished it. No distortion of lower symmetry was looked for, except any that an order of spins or orbitals brings, so the crystal may be unstable against one.", "The values with spin–orbit coupling rest on a further run, with no atom moved and the spins started along c. All the others leave it out. In our tests on six compounds, our DFT code and VASP differed by 0.01 eV per atom on average in the coupling's effect on the formation energy.", "The hull is built from a list of measured and predicted phases of these elements, in the same method. Most of those were relaxed by a learned potential and then loosely by DFT, which in a few left the potential's cell as it was.", "In our tests the cohesive energies of 22 transition metals missed by 0.4 eV per atom on average, and a compound carries its elements' errors in proportion.", "The states at the Fermi level are averaged over about 0.1 eV.", "A label such as La1 counts that element's sites, in the structure's order.", "The formation energy is relative to double hcp La, fcc Au and α-Ga.", "Our list of phases has no other structure of this formula, so none was compared."], "caution": "Some of these results are doubtful; see the notes after them.", "structure": {"cell": {"a": 4.606, "b": 4.205, "c": 11.553}, "sites": [["La", "2a", 0, 0, 0], ["La", "2b", 0.5, 0, 0.2765], ["Au", "2a", 0, 0, 0.7164], ["Ga", "2b", 0.5, 0, 0.5619]], "relaxed_in": "r²SCAN", "before_relaxation": {"source": "a calculated one from the Open Quantum Materials Database", "space_group": "Amm2", "cell": {"a": 4.725, "b": 4.038, "c": 11.695}, "sites": [["La", "2a", 0, 0, 0], ["La", "2b", 0.5, 0, 0.2832], ["Au", "2a", 0, 0, 0.7178], ["Ga", "2b", 0.5, 0, 0.5648]]}}, "values": {"formation_energy_eV_per_atom": -0.743, "energy_above_hull_meV_per_atom": 52, "cohesive_energy_eV_per_atom": 4.27, "band_gap_eV": 0.0, "states_at_fermi_level_per_eV_per_atom": 0.79, "unenhanced_sommerfeld_coefficient_mJ_per_K2_per_mol_of_atoms": 1.86, "density_g_per_cm3": 8.08, "volume_Å3_per_atom": 27.97, "magnetic_order": "ferromagnetic", "kind_of_order_is_decided_in_this_method": false, "net_moment_μB_per_formula_unit": 0.12, "formation_energy_with_spin_orbit_eV_per_atom": -0.762, "band_gap_with_spin_orbit_eV": 0.0, "states_at_fermi_level_with_spin_orbit_per_eV_per_atom": 0.79, "dimensions_of_bonding": 3, "is_polar": true, "nearest_neighbours_Å": {"Au–Ga": 2.91, "La–Au": 3.19, "La–Ga": 3.2}, "neighbours": {"La1": "4 Ga at 3.20 Å, 3 Au (2 at 3.27 and 1 at 3.28 Å) and 6 La (2 at 3.94 and 4 at 4.05 Å)", "La2": "4 Au at 3.19 Å, 3 Ga (2 at 3.25 and 1 at 3.30 Å) and 6 La (2 at 3.94 and 4 at 4.05 Å)", "Au": "2 Ga at 2.91 Å and 7 La (4 at 3.19, 2 at 3.27 and 1 at 3.28 Å)", "Ga": "2 Au at 2.91 Å and 7 La (4 at 3.20, 2 at 3.25 and 1 at 3.30 Å)"}, "lowest_mixture_of_other_formulas": [{"formula": "LaAu", "space_group": "Cmcm", "share_of_atoms": 0.5, "formation_energy_eV_per_atom": -0.9, "structure_is_from": "the Materials Project"}, {"formula": "LaGa", "space_group": "Cmcm", "share_of_atoms": 0.5, "formation_energy_eV_per_atom": -0.69, "structure_is_from": "the Materials Project"}], "energy_above_that_mixture_meV_per_atom": 52}, "notes_on_the_results": {"notes": ["The magnetic order is undecided, since a rougher run with opposed spins, which are slight within the atomic spheres, ended near or below parallel spins and wasn't followed up. DFT often gives a metal weak moments that the real one lacks, so this one's may not be real."]}, "run_times": {"relaxation_and_ground_state": ["The learned potential PET-MAD, first guess at the structure, which DFT may not use (4 atoms): 10 s on 4 vCPUs (AMD EPYC).", "Our DFT code, r²SCAN single point, 10 runs: from 9 s (4 atoms, 270 k-points, light settings) to 59 s (8 atoms, 144 k-points, spin-polarised, light settings) on 4 vCPUs (AMD EPYC), summing to 4.4 min.", "Our DFT code, r²SCAN single point (8 atoms, 144 k-points, spin-polarised, light settings): 58 s on 16 vCPUs (AMD EPYC).", "Our DFT code, r²SCAN relaxation, 2 runs (4 atoms, spin-polarised): 31 s (320 k-points, 7 steps) and 88 s (1,920 k-points, 6 steps) on 16 vCPUs (AMD EPYC).", "Our DFT code, r²SCAN single point with band energies (4 atoms, 1,920 k-points, bands at 318 k-points, spin-polarised): 48 s on 16 vCPUs (AMD EPYC).", "Our DFT code, r²SCAN single point with density of states (4 atoms, 1,500 k-points, spin-polarised): 33 s on 16 vCPUs (AMD EPYC).", "Our DFT code, r²SCAN+SOC single point with density of states (4 atoms, 1,500 k-points): 2.3 min on 16 vCPUs (AMD EPYC).", "Together these used 2.1 vCPU-hours."]}}